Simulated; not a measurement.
{"formula": "RbCr3O8", "space_group": "C2/m", "property": "Bader charges", "method": {"name": "r²SCAN+U (U = 1 eV on Cr), with Bader's analysis of the density", "program": "our DFT code", "known_error": "In our tests on over 100 crystals, our DFT code's and VASP's mean charges of an element differed by 0.01 e in the median, and by about 0.3 e at most, in perchlorates, where our DFT code's match a calculation with all the electrons."}, "notes": ["Sites are numbered by element in the order of the structure's list, and are given only where an element's atoms differ by 0.05 e or more.", "A Bader charge is not an oxidation state: in a salt it's usually smaller, and in an alloy it also counts how the atoms share the space.", "Our own script averages the atoms' charges, and gives any maximum of the density on a bond between two like atoms of a non-metal or metalloid to those atoms.", "The remaining notes are on the crystal's structure and ground state.", "In our tests on oxides, the gap in r²SCAN with a U missed measured ones by 0.5 eV on average, and was about as often too wide as too narrow.", "r²SCAN+U can choose the wrong magnetic order, or give one to a crystal that really has none."], "structure": {"cell": {"a": 8.615, "b": 5.45, "c": 8.016, "beta": 95.84}, "sites": [["Rb", "2a", 0, 0, 0], ["Cr", "2c", 0, 0, 0.5], ["Cr", "4i", 0.3755, 0, 0.6953], ["O", "4i", 0.2248, 0, 0.5534], ["O", "4i", 0.3232, 0, 0.881], ["O", "8j", 0.0175, 0.2495, 0.3273]], "relaxed_in": "r²SCAN+U (U = 1 eV on Cr)", "starting_structure": "a calculated one from the Materials Project"}, "values": {"mean_charges_e": {"Rb": 0.91, "Cr": 2.14, "O": -0.92}, "charges_of_unlike_sites_e": {"Cr1": 2.0, "Cr2": 2.21, "O1": -0.9, "O2": -0.82, "O3": -0.97}, "mean_basin_volumes_Å3": {"Rb": 26.1, "Cr": 7.4, "O": 16.4}}, "ground_state": {"method": "r²SCAN+U", "program": "our DFT code", "energy_above_hull_meV_per_atom": 0, "magnetic_order": "antiferromagnetic"}, "notes_on_the_results": {"notes": ["The basins leave out 4% of the cell, where the density is under 0.001 electrons per bohr³."]}, "run_times": {"this_property": ["Our DFT code, r²SCAN+U single point with Bader charges (24 atoms, 120 k-points, spin-polarised): 36 s on 16 vCPUs (AMD EPYC)."]}}